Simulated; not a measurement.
{"material": "amorphous SiO₂/largely crystalline HfO₂ with an oxide layer of 75% Lu and 25% Ca", "family": "dipole layers between amorphous silica and largely crystalline hafnia", "design": {"dopant": "Ca", "codopant": "Lu", "share": 75}, "added_cations_1e14_per_cm2": {"Ca": 1.81, "Lu": 5.44}, "method": "Learned potentials made this structure. NEP89 quenched the two films, and PET-MAD relaxed them, and then, with every mass set to 25 u, melted the middle of the stack at 5000 K, held it at 3200 K for 4.5 ps, cooled it to 1400 K in 9 ps and then to 100 K, and relaxed it. r²SCAN at 500 eV (PAW, Γ point, dipole correction) then relaxed it for up to 12 steps, towards 0.12 eV/Å. Atoms tagged 0 stayed where the potentials put them, and those tagged 2 moved as one body. The undoped stacks' and crystalline oxides' values were calculated beforehand in the DFT code, with the same PAW files. A threshold shift is the vacuum step of a blank, which is the same stack with a layer of HfO₂, less this stack's.", "check_against_measurements": "This method missed its check: for six elements, differences between mean shifts were 0.32 V off, where 0.25 was allowed and predicting no change gives 0.44. That supports a large change's direction, and not its size. The other quantities are unchecked. No measured shift was compared for Ca. No measured shift was compared for Lu.", "limits": "There is no silicon channel, gate metal or fixed charge, and the layer was put at the interface by hand. The potentials have no explicit long-range electrostatics. PET-MAD's energies favour large dipoles more than r²SCAN's do, so it probably exaggerates differences between layers. The slab's free faces can set its gap. The melt's height is fixed by an assumed volume for each oxide, which the added thickness mostly repeats.", "note": "This is one small glass. Its step scatters from glass to glass by 0.6 to 1.2 V, depending on the layer, so only the mean of many is a prediction. A state's shares are as the DFT code divides it among the atoms, and another division would give other shares.", "zero_of_the_shifts": "The blank only adds HfO₂ to HfO₂, which should shift nothing, yet its vacuum step lies 0.26 ± 0.05 V from that of the stack with no layer, for an unknown cause. So the zero of these shifts is unsure by about that much, and those from the blank were mostly more negative than the measured ones.", "threshold_shift_of_all_cells_V": {"mean": -0.442, "standard_error": 0.078, "cells": 128, "mean_from_the_stack_with_no_layer": -0.178}, "r2SCAN": {"vacuum_step_hafnia_less_silica_eV": 0.898, "slab_gap_eV": 3.051, "highest_filled_state_shares": {"Si": 0.0, "O": 0.96, "Hf": 0.04, "Ca": 0.0, "Lu": 0.0}, "lowest_empty_state_shares": {"Si": 0.3, "O": 0.66, "Hf": 0.0, "Ca": 0.01, "Lu": 0.03}, "threshold_shift_V": -2.681, "largest_force_left_eV_per_angstrom": 0.101, "dopants": {"Ca": {"effective_coordination_number": 5.59, "oxygen_bond_angstrom": 2.367, "share_of_its_oxygens_on_Si": 0.69, "share_of_its_oxygens_on_Hf": 0.46}, "Lu": {"effective_coordination_number": 4.56, "oxygen_bond_angstrom": 2.172, "share_of_its_oxygens_on_Si": 0.4, "share_of_its_oxygens_on_Hf": 0.68}}, "Si_O_Si_bridges": 42, "oxygens_on_one_Si": 12, "O_O_bonds": 0}, "structure_from_the_learned_potentials": {"cell_angstrom": [10.5, 10.5, 29.0], "elements": "Si Si Si O O Si O Si O O O O O Si O Si O Si O O O Si O O Si O O O O O Si Si Si O Si Si O Si O O O O Si O Si O O O O O Si Si O O O Si Si O O O Si O O Si O O O O O O O O O O Hf O Hf Hf Hf O O Hf O O O O O O Hf Hf O Hf Hf O O Hf Hf O O Hf Hf Hf O O O Hf O Hf O Hf Hf O O O O O Hf O O Hf O O O O O O O O O O Hf O O O O O Hf O O Hf O O O Hf O O Ca Ca Lu O O Lu O O Lu O O Lu Lu O Lu O O", "tags": "0111111110000101010111011111001000110011111001111100000000010000100101112111222211211221122121221212212121112212111211221111212112112221212222211111111111111111111", "positions_angstrom": [[6.223, 4.49, 6.565], [6.295, 4.632, 9.595], [8.283, 2.516, 10.756], [2.601, 5.789, 11.197], [7.866, 8.533, 16.348], [1.53, 4.599, 10.974], [0.951, 4.87, 9.481], [10.252, 5.497, 13.325], [0.312, 4.807, 11.98], [4.187, 0.811, 5.914], [7.568, 8.087, 6.016], [6.368, 3.982, 8.093], [7.666, 4.291, 5.817], [2.931, 9.776, 12.686], [9.73, 7.758, 7.497], [4.183, 5.945, 11.148], [4.166, 2.169, 8.108], [7.45, 1.904, 13.585], [9.373, 4.705, 7.751], [8.442, 2.528, 12.374], [4.789, 5.808, 12.638], [1.653, 1.724, 11.826], [4.89, 8.663, 6.369], [2.909, 0.918, 12.546], [0.317, 8.507, 13.166], [6.936, 6.11, 10.107], [5.996, 7.455, 14.294], [6.653, 9.123, 10.557], [3.679, 10.112, 8.208], [10.27, 10.38, 7.225], [7.256, 10.28, 9.421], [9.988, 9.17, 8.238], [6.169, 7.696, 6.825], [6.127, 0.39, 8.39], [6.199, 7.598, 9.982], [4.86, 6.289, 14.284], [9.416, 6.224, 5.468], [9.2, 7.764, 5.962], [9.519, 3.075, 9.896], [5.548, 4.877, 14.772], [2.624, 9.168, 11.178], [0.121, 8.811, 11.544], [1.195, 9.539, 10.485], [8.571, 9.499, 8.916], [10.389, 3.931, 8.764], [4.71, 7.371, 10.548], [7.731, 1.011, 10.4], [7.068, 3.6, 10.572], [1.034, 0.665, 10.696], [9.589, 8.923, 14.127], [9.216, 4.729, 6.121], [3.746, 9.859, 6.588], [6.428, 7.874, 8.448], [5.076, 3.48, 5.959], [2.205, 9.547, 6.047], [0.645, 10.102, 5.891], [0.906, 2.618, 6.222], [0.977, 9.071, 8.859], [0.717, 1.18, 5.419], [4.777, 4.775, 10.163], [3.995, 2.358, 6.488], [5.842, 6.102, 6.526], [2.51, 2.918, 6.096], [4.596, 0.791, 8.871], [4.68, 0.822, 10.447], [0.59, 2.769, 7.842], [10.373, 3.712, 5.545], [0.704, 2.109, 13.026], [10.183, 8.895, 5.196], [1.717, 9.236, 13.656], [7.416, 0.319, 13.677], [4.396, 9.468, 13.229], [9.77, 4.639, 21.982], [4.522, 5.554, 20.159], [7.064, 4.044, 16.538], [10.474, 4.547, 14.595], [1.021, 0.504, 22.275], [6.27, 8.412, 23.371], [2.766, 3.166, 23.374], [6.27, 9.886, 21.982], [6.223, 2.739, 19.204], [8.35, 1.876, 18.786], [6.269, 1.914, 21.789], [7.298, 1.92, 17.074], [4.381, 8.226, 19.571], [4.518, 1.869, 23.747], [1.02, 1.874, 23.747], [3.229, 1.194, 18.119], [6.206, 4.637, 19.67], [9.769, 3.168, 23.374], [2.771, 9.889, 21.988], [7.929, 6.961, 17.734], [6.266, 3.164, 23.373], [5.022, 3.42, 16.805], [1.02, 7.122, 23.747], [9.773, 8.417, 23.376], [5.25, 1.467, 17.75], [2.77, 1.916, 21.788], [10.09, 1.184, 15.341], [4.519, 0.502, 22.273], [4.517, 5.751, 22.267], [9.393, 10.048, 16.109], [6.273, 7.162, 21.785], [2.602, 6.217, 17.635], [8.015, 1.869, 23.745], [1.58, 2.226, 18.863], [1.68, 8.292, 19.259], [9.797, 4.905, 19.505], [8.02, 7.119, 23.74], [1.019, 5.756, 22.271], [6.182, 9.353, 19.803], [1.016, 4.316, 23.8], [8.018, 5.807, 15.953], [9.745, 6.492, 18.268], [0.236, 8.865, 16.872], [4.518, 4.31, 23.795], [0.749, 2.75, 14.959], [8.366, 4.004, 18.11], [9.776, 1.918, 21.79], [2.77, 8.415, 23.374], [10.178, 2.892, 19.368], [1.24, 0.301, 19.807], [5.916, 10.07, 17.959], [2.73, 3.752, 19.008], [8.018, 4.312, 23.796], [1.056, 5.678, 20.159], [9.772, 9.889, 21.987], [7.981, 5.475, 20.193], [4.943, 0.977, 15.78], [6.269, 4.636, 21.982], [2.817, 6.629, 19.6], [7.506, 3.07, 14.703], [4.521, 7.117, 23.74], [2.768, 7.166, 21.787], [9.78, 7.168, 21.788], [1.203, 2.916, 16.995], [8.018, 5.751, 22.269], [7.767, 0.44, 20.117], [2.766, 4.638, 21.985], [8.019, 0.501, 22.274], [4.522, 9.559, 23.799], [8.018, 9.561, 23.799], [1.022, 9.564, 23.804], [3.095, 9.808, 19.059], [3.528, 6.79, 14.988], [9.406, 0.319, 17.998], [6.914, 4.567, 12.851], [5.226, 9.282, 15.824], [2.974, 4.242, 17.0], [2.147, 3.1, 11.077], [6.32, 5.66, 17.932], [2.07, 7.79, 16.348], [0.557, 6.924, 13.518], [3.32, 9.158, 17.111], [5.73, 0.167, 12.148], [4.639, 0.257, 20.136], [7.887, 8.345, 19.203], [4.655, 2.708, 14.714], [10.181, 9.152, 19.223], [2.709, 3.31, 14.914], [8.044, 7.363, 14.547], [5.911, 2.217, 12.939], [8.693, 5.886, 13.097]]}, "structure_after_r2SCAN": {"cell_angstrom": [10.5, 10.5, 29.0], "elements": "Si Si Si O O Si O Si O O O O O Si O Si O Si O O O Si O O Si O O O O O Si Si Si O Si Si O Si O O O O Si O Si O O O O O Si Si O O O Si Si O O O Si O O Si O O O O O O O O O O Hf O Hf Hf Hf O O Hf O O O O O O Hf Hf O Hf Hf O O Hf Hf O O Hf Hf Hf O O O Hf O Hf O Hf Hf O O O O O Hf O O Hf O O O O O O O O O O Hf O O O O O Hf O O Hf O O O Hf O O Ca Ca Lu O O Lu O O Lu O O Lu Lu O Lu O O", "tags": "0111111110000101010111011111001000110011111001111100000000010000100101112111222211211221122121221212212121112212111211221111212112112221212222211111111111111111111", "positions_angstrom": [[6.223, 4.49, 6.565], [6.29, 4.632, 9.59], [8.28, 2.516, 10.744], [2.586, 5.818, 11.125], [7.755, 8.52, 16.206], [1.534, 4.61, 10.938], [0.973, 4.869, 9.431], [10.193, 5.528, 13.228], [0.296, 4.828, 11.906], [4.187, 0.811, 5.914], [7.568, 8.087, 6.016], [6.368, 3.982, 8.093], [7.666, 4.291, 5.817], [2.884, 9.78, 12.672], [9.73, 7.758, 7.497], [4.165, 5.938, 11.054], [4.166, 2.169, 8.108], [7.458, 1.877, 13.552], [9.373, 4.705, 7.751], [8.453, 2.507, 12.343], [4.792, 5.732, 12.51], [1.64, 1.737, 11.783], [4.89, 8.663, 6.369], [2.883, 0.925, 12.529], [0.247, 8.52, 13.084], [6.929, 6.106, 10.1], [5.899, 7.395, 14.147], [6.663, 9.113, 10.554], [3.679, 10.112, 8.208], [10.27, 10.38, 7.225], [7.255, 10.279, 9.424], [9.988, 9.17, 8.238], [6.169, 7.696, 6.825], [6.127, 0.39, 8.39], [6.199, 7.594, 9.981], [4.779, 6.216, 14.15], [9.416, 6.224, 5.468], [9.2, 7.764, 5.962], [9.512, 3.085, 9.879], [5.436, 4.806, 14.659], [2.619, 9.166, 11.161], [0.101, 8.822, 11.461], [1.205, 9.551, 10.46], [8.571, 9.499, 8.916], [10.389, 3.931, 8.764], [4.69, 7.377, 10.482], [7.746, 1.017, 10.362], [7.056, 3.593, 10.552], [1.072, 0.678, 10.625], [9.48, 8.945, 13.958], [9.216, 4.729, 6.121], [3.746, 9.859, 6.588], [6.428, 7.874, 8.448], [5.076, 3.48, 5.959], [2.205, 9.547, 6.047], [0.645, 10.102, 5.891], [0.906, 2.618, 6.222], [0.977, 9.071, 8.859], [0.717, 1.18, 5.419], [4.744, 4.785, 10.044], [3.995, 2.358, 6.488], [5.842, 6.102, 6.526], [2.51, 2.918, 6.096], [4.596, 0.791, 8.871], [4.678, 0.811, 10.441], [0.59, 2.769, 7.842], [10.373, 3.712, 5.545], [0.625, 2.101, 12.919], [10.183, 8.895, 5.196], [1.644, 9.245, 13.605], [7.387, 0.286, 13.642], [4.338, 9.454, 13.219], [9.613, 4.686, 21.715], [4.363, 5.62, 19.913], [6.93, 4.001, 16.423], [10.383, 4.582, 14.499], [0.864, 0.551, 22.008], [6.113, 8.459, 23.105], [2.609, 3.212, 23.108], [6.113, 9.933, 21.716], [6.144, 2.787, 18.944], [8.284, 1.868, 18.581], [6.112, 1.96, 21.523], [7.187, 1.84, 16.911], [4.22, 8.26, 19.368], [4.361, 1.916, 23.48], [0.862, 1.921, 23.48], [3.05, 1.144, 17.862], [6.012, 4.639, 19.5], [9.612, 3.214, 23.108], [2.614, 9.936, 21.722], [7.801, 6.917, 17.579], [6.109, 3.211, 23.107], [4.891, 3.326, 16.619], [0.862, 7.169, 23.481], [9.616, 8.463, 23.109], [5.115, 1.419, 17.628], [2.613, 1.963, 21.522], [9.915, 1.213, 15.177], [4.362, 0.549, 22.007], [4.36, 5.797, 22.001], [9.246, 10.057, 15.962], [6.116, 7.209, 21.518], [2.443, 6.215, 17.414], [7.858, 1.916, 23.479], [1.525, 2.247, 18.724], [1.505, 8.311, 19.061], [9.668, 4.892, 19.283], [7.863, 7.166, 23.474], [0.862, 5.802, 22.005], [6.026, 9.325, 19.601], [0.858, 4.363, 23.534], [7.873, 5.79, 15.778], [9.627, 6.504, 18.064], [0.115, 8.877, 16.626], [4.361, 4.357, 23.529], [0.61, 2.764, 14.868], [8.355, 3.977, 17.844], [9.618, 1.965, 21.524], [2.613, 8.461, 23.107], [10.116, 2.902, 19.171], [1.102, 0.332, 19.634], [5.779, 10.007, 17.749], [2.772, 3.709, 18.789], [7.861, 4.358, 23.53], [0.928, 5.664, 19.902], [9.615, 9.936, 21.721], [7.823, 5.477, 19.91], [4.824, 0.909, 15.627], [6.112, 4.683, 21.715], [2.653, 6.657, 19.367], [7.507, 3.072, 14.622], [4.364, 7.164, 23.474], [2.611, 7.212, 21.521], [9.623, 7.215, 21.522], [1.09, 2.958, 16.856], [7.861, 5.798, 22.003], [7.63, 0.45, 19.872], [2.609, 4.685, 21.719], [7.862, 0.547, 22.008], [4.364, 9.606, 23.532], [7.861, 9.608, 23.533], [0.865, 9.611, 23.538], [2.927, 9.804, 18.823], [3.409, 6.7, 14.782], [9.322, 0.299, 17.84], [6.905, 4.53, 12.858], [5.109, 9.232, 15.702], [2.888, 4.251, 16.793], [2.162, 3.116, 11.047], [6.186, 5.601, 17.736], [1.902, 7.758, 16.099], [0.514, 6.945, 13.45], [3.164, 9.098, 16.898], [5.706, 0.134, 12.164], [4.518, 0.327, 19.829], [7.727, 8.329, 19.027], [4.523, 2.62, 14.562], [10.011, 9.154, 19.126], [2.58, 3.264, 14.738], [7.947, 7.365, 14.429], [5.93, 2.19, 12.861], [8.652, 5.926, 12.933]]}, "run_times": ["melt and quench of 2 cells with the learned potential PET-MAD, 64 runs (163 atoms): 2,431 to 6,362 s each on 4 vCPUs (AMD EPYC, Intel Xeon).", "r²SCAN relaxation, 128 runs (163 atoms): 152 to 1,458 s each on 16 vCPUs (AMD EPYC, Intel Xeon).", "HSE06 single point, 4 runs (163 atoms): 861 to 1,273 s each on 16 vCPUs (AMD EPYC, Intel Xeon)."]}